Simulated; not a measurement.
{"formula": "CdTe", "space_group": "F-43m", "property": "point defect", "of": {"defect": "Li on Cd's site"}, "method": {"name": "DD-RSH-CAM supercell at one k-point, with the atoms relaxed from where r²SCAN+rVV10 left them after a search in PBEsol, and corrected for its size, with r²SCAN+rVV10's changes of energy in a larger supercell of 128 atoms", "program": "VASP 6.6.1, with our DFT code for the band gap and the permittivities, and pydefect 0.10.1 for the correction", "known_error": "Four deep acceptors' levels were 0.4 to 1.2 eV deeper than measured; those tests had no larger supercell and no relaxation in the hybrid."}, "notes": ["Charges from +1 to −1 were calculated, in a supercell of 54 atoms whose images lie 13.8 Å apart. There, at one mean-value k-point, away from Γ, VASP relaxed eight defect structures with PBEsol, and then, with r²SCAN+rVV10, the best at each charge that the defect held. A relaxation stops, often at its first step in the second functional, once it is predicted to gain under 4 meV more in the first or 8 meV in the second, and that gain is counted. One that runs out of steps may have up to 50 meV left. The size correction (after Kumagai and Oba) uses a static permittivity of 10.5.", "This Li has no valence electron left to give once the defect's charge is −1, so at +1 the further holes are on the host's atoms, some of which may have formed a new bond. Only the nearest neighbours are listed, so longer bonds may be left out.", "The remaining notes are on the crystal's structure and ground state.", "Without spin–orbit coupling, a narrow gap in r²SCAN+rVV10 of a compound of Sb, Te, Hg or Tl can be too wide as well as too narrow.", "With spin–orbit coupling a gap in r²SCAN+rVV10 is usually too narrow, so it needn't be nearer the real one than the gap without."], "caution": "Some of these results are doubtful; see the notes after them.", "values": {"host_band_gap_eV": 1.97, "stable_charges": [1, -1], "further_charges_may_be_stable": true, "transition_levels": [{"charges": "+1/-1", "above_valence_band_eV": 0.13, "below_conduction_band_eV": 1.84}]}, "structure": {"cell": {"a": 6.52}, "sites": [["Cd", "4a", 0, 0, 0], ["Te", "4c", 0.25, 0.25, 0.25]], "relaxed_in": "r²SCAN+rVV10", "starting_structure": "a measured one from the Crystallography Open Database"}, "ground_state": {"method": "r²SCAN+rVV10", "program": "our DFT code", "energy_above_hull_meV_per_atom": 0, "magnetic_order": "none"}, "notes_on_the_results": {"notes": ["VASP then relaxed the perfect cell and three of the defect's structures in DD-RSH-CAM, on the same lattice but without dispersion forces. The perfect cell's atoms hardly moved. The valence-band top is the perfect cell's highest level, moved by r²SCAN's step from its k-point to the true top, and the gap of 2.0 eV is DD-RSH-CAM's by our DFT code. These values leave out spin–orbit coupling, which narrows the ground state's gap by 0.26 eV. DD-RSH-CAM's share of exact exchange falls from 100% at short range to 13% at long range, which is the inverse of the crystal's electronic permittivity, and is half way between at 0.4 Å.", "With r²SCAN+rVV10, VASP also relaxed the states that are stable or nearly so in a larger supercell, of 128 atoms whose images lie 18.4 Å apart, and corrected them likewise. That changed their energies by 0.00 eV at −1. DD-RSH-CAM wasn't run in that cell, and its energies at those charges are given the same changes.", "As the Fermi level rises through the gap, the defect's charge goes from +1 to −1. (+1/−1) lies 0.13 eV above the valence-band top and 1.84 eV below the conduction-band bottom. It takes more than one electron at once, but there the charge 0 lies 0.05 eV higher by a hydrogen-like estimate, so near that a negative U isn't shown.", "Counting from the valence-band top, the study from r²SCAN+rVV10's energies, in HSE06's gap of 1.6 eV, has (0/−1) shallow, about 0.075 eV from the valence-band top by a hydrogen-like model.", "At a charge of −1, it has 4 Te at 2.71 Å, where Cd had 4 Te at 2.82 Å. At a charge of +1, it has 4 Te at 2.61 to 2.78 Å, where Cd had 4 Te at 2.82 Å, and lies 0.7 Å off the site, and 2 Te atoms have moved 0.9 to 1.0 Å towards the defect's site.", "In DD-RSH-CAM some of the charge is in a band at a charge of 0, so that state is left out.", "The defect's own relaxation in DD-RSH-CAM gained 0.02 eV at +1 and 0.01 eV at −1.", "These further numbers aren't settled. A state at a charge of 0 isn't counted, since some of the charge is in a band. If it is counted, then by DD-RSH-CAM's own states, at +1, 0 and −1, (0/−1) lies 0.29 eV above the valence-band top. The energy of so spread a hole depends on the cell. At its one k-point, the perfect crystal's highest filled level lies 0.06 eV below the valence-band top, and the hole gains up to 0.20 eV by exchange with itself.", "A charge of 0 came out stable in r²SCAN, and here its energy is only an estimate, so the level that skips it may be false."]}, "run_times": {"this_property": ["Our DFT code, r²SCAN DFPT permittivity and Born charges with their ground state (2 atoms, 7×7×7 k-mesh, 10×10×10 k-mesh for the density and further k-points of its own for the field's response): 17 s on 4 vCPUs (AMD EPYC).", "Our DFT code, RPA@r²SCAN dielectric matrix at one q-point with its ground state (2 atoms, 2×2×2 k-mesh, 622 empty bands, 150 eV screening cutoff): 3 s on 4 vCPUs (AMD EPYC).", "Our DFT code, DD-RSH-CAM single point (2 atoms, 6×6×6 k-mesh): 12 s on 16 vCPUs (AMD EPYC).", "Our DFT code, r²SCAN single point, 2 runs (2 atoms): 2 s (5×5×5 k-mesh) and 3 s (8×8×8 k-mesh) on 4 vCPUs (Intel Xeon 6975P-C).", "Our DFT code, r²SCAN single point with band energies, 3 runs (2 atoms): from 3 s (7×7×7 k-mesh, bands at 4 k-points) to 5 s (5×5×5 k-mesh, bands at 2 k-points) on 4 vCPUs, summing to 12 s.", "Our DFT code, HSE06 single point (2 atoms, 6×6×6 k-mesh): 4 s on 16 vCPUs (AMD EPYC).", "Our DFT code, r²SCAN DFPT Γ-point phonons, permittivity and Born charges with their ground state (2 atoms, 7×7×7 k-mesh, 10×10×10 k-mesh for the density and further k-points of its own for the field's response): 36 s on 4 vCPUs (AMD EPYC).", "pydefect, finite-size charge corrections, 10 runs: 2 to 3 s each on 4 vCPUs, summing to 22 s.", "Its runs, timed or not, include those on the perfect crystal, and the semilocal search for the defect's structures."]}}